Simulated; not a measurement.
{"formula": "Bi4Mg(P2O7)4", "space_group": "P1", "property": "relaxed structure and formation energy", "method": {"name": "r²SCAN", "program": "dft", "known_error": "On oxides and halides in our tests, it missed measured formation enthalpies by 0.07 eV per atom and volumes by 1% on average. Its competing phases and elements may have used any of our builds. Put on one zero, their energies agreed within 0.13 meV per atom in nine of ten, but about one magnetic run in fifty ended in another state."}, "notes": ["The values with spin–orbit coupling rest on a further run, with no atom moved. All the others leave it out. In our tests on four compounds of Pb, formation energies lay 0.12 eV per atom below measured enthalpies on average without the coupling, and 0.03 below with it.", "The hull is built from a list of measured and predicted phases of these elements, in the same method. Most of those were relaxed by a learned potential and then loosely by DFT, which in a few left the potential's cell as it was.", "Without spin–orbit coupling, which lowers free atoms of Tl, Pb, Bi and Po, the cohesive energy is too high.", "A label such as Bi1 counts that element's sites, in the structure's order.", "The relaxed crystal is itself among the listed phases, one from the Materials Project."], "caution": "Some of these results are doubtful; see the notes after them.", "values": {"formation_energy_eV_per_atom": -2.109, "energy_above_hull_meV_per_atom": 70, "cohesive_energy_eV_per_atom": 4.97, "band_gap_eV": 0.46, "gap_is_direct": false, "least_direct_gap_eV": 0.5, "density_g_per_cm3": 4.39, "volume_Å3_per_atom": 14.36, "magnetic_order": "none", "formation_energy_with_spin_orbit_eV_per_atom": -2.055, "band_gap_with_spin_orbit_eV": 0.47, "least_direct_gap_with_spin_orbit_eV": 0.51, "dimensions_of_bonding": 3, "is_polar": true, "nearest_neighbours_Å": {"P–O": 1.49, "Mg–O": 1.94, "Bi–O": 2.1}, "neighbours": {"Bi1": "6 O at 2.25 to 2.53 Å", "Bi2": "6 O at 2.18 to 2.76 Å [BiO₆ octahedron, uneven bonds, angles 82 to 104°; 1 more O at 3.16 Å]", "Bi3": "6 O at 2.10 to 2.15 Å [BiO₆ octahedron, angles 83 to 96°]", "Bi4": "7 O at 2.18 to 2.92 Å [1 more O at 3.28 Å]", "Mg": "5 O at 1.94 to 2.12 Å [MgO₅ square pyramid]", "P1, P2, P3, P4, P5, P6, P7 and P8": "4 O at 1.49 to 1.66 Å", "O1, O2 and O16": "2 P at 1.55 to 1.66 Å (133 to 146° apart)", "O3, O4, O5, O6, O7, O8, O10, O11, O15, O17, O18, O19, O20, O21, O22, O25 and O27": "1 P at 1.49 to 1.56 Å and 1 Bi at 2.10 to 2.34 Å (P–O–Bi 115 to 154°)", "O9, O12 and O24": "1 P at 1.52 to 1.53 Å, 1 Mg at 1.99 to 2.06 Å and 1 Bi at 2.53 to 2.76 Å", "O13": "1 P at 1.50 Å and 1 Bi at 2.45 Å (P–O–Bi 125°)", "O14": "2 P at 1.58 and 1.66 Å (119° apart)", "O23": "1 P at 1.52 Å, 1 Mg at 2.12 Å and 1 Bi at 2.46 Å", "O26": "1 P at 1.51 Å and 2 Bi at 2.55 and 2.62 Å", "O28": "1 P at 1.52 Å, 1 Mg at 1.94 Å and 1 Bi at 2.92 Å"}, "shortest_distances_of_other_pairs_Å": {"Bi–Mg": 3.58}, "lowest_mixture_of_other_formulas": [{"formula": "Bi2P4O13", "space_group": "C2/c", "share_of_atoms": 0.463, "formation_energy_eV_per_atom": -2.153, "structure_is_from": "the Materials Project"}, {"formula": "BiPO4", "space_group": "P2_1/c", "share_of_atoms": 0.293, "formation_energy_eV_per_atom": -2.089, "structure_is_from": "the Materials Project"}, {"formula": "MgP2O6", "space_group": "C2/c", "share_of_atoms": 0.22, "formation_energy_eV_per_atom": -2.593, "structure_is_from": "the Materials Project"}, {"formula": "O2", "space_group": "C2/m", "share_of_atoms": 0.024, "formation_energy_eV_per_atom": -0.028, "structure_is_from": "the Materials Project"}], "energy_above_that_mixture_meV_per_atom": 70}, "structure": {"cell": {"a": 5.125, "b": 8.889, "c": 13.236, "alpha": 77.73, "beta": 88.97, "gamma": 87.98}, "sites": [["Bi", "1a", 0, 0, 0], ["Bi", "1a", 0.0227, 0.5669, 0.4938], ["Bi", "1a", 0.5448, 0.4863, 0.0368], ["Bi", "1a", 0.577, 1.017, 0.5319], ["Mg", "1a", 0.0449, 0.167, 0.7297], ["P", "1a", 0.0356, 0.6661, 0.8904], ["P", "1a", 0.0442, 0.2853, 0.1656], ["P", "1a", 0.0422, 0.2367, 0.4005], ["P", "1a", 0.0654, 0.8291, 0.6714], ["P", "1a", 0.4779, 0.81, 0.1278], ["P", "1a", 0.5101, 0.245, 0.8613], ["P", "1a", 0.5247, 0.7653, 0.3581], ["P", "1a", 0.532, 0.3642, 0.6476], ["O", "1a", 0.0311, 0.6814, 0.7706], ["O", "1a", 0.1009, 0.2197, 0.2817], ["O", "1a", 0.1026, 0.1595, 0.1095], ["O", "1a", 0.1543, 0.3893, 0.4076], ["O", "1a", 0.1873, 0.7997, 0.1156], ["O", "1a", 0.1849, 0.0961, 0.4646], ["O", "1a", 0.2081, 0.4312, 0.1285], ["O", "1a", 0.2394, 0.7281, 0.3785], ["O", "1a", 0.2893, 0.138, 0.8551], ["O", "1a", 0.3277, 0.6388, 0.9214], ["O", "1a", 0.3554, 0.837, 0.6512], ["O", "1a", 0.3703, 0.2256, 0.6421], ["O", "1a", 0.4468, 0.5137, 0.579], ["O", "1a", 0.4812, 0.3885, 0.7675], ["O", "1a", 0.4734, 0.3041, 0.9625], ["O", "1a", 0.5497, 0.8399, 0.2356], ["O", "1a", 0.5862, 0.9465, 0.0505], ["O", "1a", 0.61, 0.8964, 0.405], ["O", "1a", 0.6256, 0.6562, 0.1192], ["O", "1a", 0.7092, 0.6267, 0.3761], ["O", "1a", 0.7523, 0.3409, 0.1575], ["O", "1a", 0.7509, 0.2277, 0.417], ["O", "1a", 0.7789, 0.171, 0.854], ["O", "1a", 0.8242, 0.329, 0.64], ["O", "1a", 0.8837, 0.5189, 0.9377], ["O", "1a", 0.9096, 0.7851, 0.5866], ["O", "1a", 0.9158, 0.807, 0.9189], ["O", "1a", 0.9446, 0.9713, 0.7021]], "relaxed_in": "r²SCAN", "before_relaxation": {"source": "a calculated one from the Materials Project", "space_group": "P1", "cell": {"a": 5.245, "b": 9.012, "c": 13.484, "alpha": 77.55, "beta": 89.03, "gamma": 87.53}, "sites": [["Bi", "1a", 0, 0, 0], ["Bi", "1a", 0.0204, 0.5413, 0.4894], ["Bi", "1a", 0.5455, 0.4795, 0.0392], ["Bi", "1a", 0.5829, 0.9818, 0.5381], ["Mg", "1a", 0.04, 0.147, 0.7286], ["P", "1a", 0.042, 0.6679, 0.8922], ["P", "1a", 0.047, 0.2747, 0.1687], ["P", "1a", 0.0521, 0.2031, 0.4002], ["P", "1a", 0.0667, 0.8079, 0.6712], ["P", "1a", 0.4883, 0.8104, 0.1306], ["P", "1a", 0.508, 0.2291, 0.8574], ["P", "1a", 0.5225, 0.7376, 0.3594], ["P", "1a", 0.5254, 0.3365, 0.6438], ["O", "1a", 0.0271, 0.6738, 0.7727], ["O", "1a", 0.1003, 0.1886, 0.2831], ["O", "1a", 0.1099, 0.1603, 0.1045], ["O", "1a", 0.1461, 0.3586, 0.4075], ["O", "1a", 0.2013, 0.8084, 0.1135], ["O", "1a", 0.2055, 0.0669, 0.4618], ["O", "1a", 0.212, 0.4172, 0.1424], ["O", "1a", 0.2408, 0.6991, 0.3767], ["O", "1a", 0.2842, 0.1248, 0.8534], ["O", "1a", 0.3291, 0.6492, 0.9203], ["O", "1a", 0.355, 0.8121, 0.6538], ["O", "1a", 0.3747, 0.1941, 0.6415], ["O", "1a", 0.4271, 0.4812, 0.573], ["O", "1a", 0.4762, 0.3673, 0.7593], ["O", "1a", 0.4839, 0.2947, 0.9529], ["O", "1a", 0.5423, 0.8305, 0.2426], ["O", "1a", 0.6036, 0.9504, 0.0616], ["O", "1a", 0.6094, 0.8546, 0.4166], ["O", "1a", 0.6304, 0.6597, 0.1209], ["O", "1a", 0.7065, 0.5991, 0.3712], ["O", "1a", 0.761, 0.328, 0.1663], ["O", "1a", 0.7675, 0.1855, 0.4236], ["O", "1a", 0.7705, 0.1509, 0.8473], ["O", "1a", 0.8164, 0.3088, 0.6336], ["O", "1a", 0.9044, 0.5223, 0.943], ["O", "1a", 0.9169, 0.7572, 0.5881], ["O", "1a", 0.9207, 0.8143, 0.9122], ["O", "1a", 0.9444, 0.9581, 0.6889]]}}, "notes_on_the_results": {"notes": ["DFT reaches this structure both by itself and after a learned potential has taken the relaxation's first steps. No distortion of lower symmetry was looked for, except any that an order of spins or orbitals brings, so the crystal may be unstable against one.", "With a gap as narrow as this crystal's, r²SCAN can put the wrong valley lowest, as it does in Ge.", "Through its 6 to 7 O, each Bi shares edges with 0 to 1 Mg and 0 to 1 P, and corners with 0 to 1 Bi, 0 to 2 Mg and 5 to 6 P. Through its 5 O, Mg shares an edge with 1 Bi, and corners with 3 Bi and 5 P. Through its 4 O, each P shares an edge with 0 to 1 Bi, and corners with 2 to 3 Bi, 0 to 2 Mg and 1 P (P–O–P 119 to 146°).", "The formation energy is relative to rhombohedral Bi, hcp Mg, black P (measured enthalpies usually start from red P or else from white P, which lies higher) and O₂ molecules.", "Learned potentials relaxed some other structures of this formula and put them higher, and DFT didn't calculate them, so one may still be lower.", "No moments survive from a start with parallel spins.", "The band gap is indirect, from a point near k = (0.21, −0.39, 0.02) to Γ. The least direct gap lies at a point near k = (−0.15, 0.42, 0.13). Here k is in the reciprocal axes of the conventional cell.", "Spin–orbit coupling changes the gap by at most a third, and on average narrows the direct gaps by under a third of the least one, so the bands are taken not to be inverted by it. Its band edges weren't searched for again with spin–orbit coupling, so its gap with that may be too wide.", "In r²SCAN, a gap as narrow as this crystal's is often half the real one, or less."]}, "run_times": {"relaxation_and_ground_state": ["The learned potential PET-MAD, first guess at the structure, which DFT may not use (41 atoms): 33 s on 4 vCPUs (Intel Xeon).", "r²SCAN single point, 4 runs (41 atoms): from 21 s (24 k-points) to 51 s (80 k-points) on 16 vCPUs (AMD EPYC), summing to 2.4 min.", "r²SCAN relaxation, 3 runs (41 atoms): from 2.5 min (30 k-points, spin-polarised, 12 steps) to 3.0 min (80 k-points, 13 steps) on 16 vCPUs (AMD EPYC), summing to 8.3 min.", "r²SCAN single point with band energies, 2 runs (41 atoms, 36 k-points): 50 s (bands at 60 k-points) and 88 s (bands at 123 k-points) on 16 vCPUs (AMD EPYC).", "r²SCAN+SOC single point with band energies (41 atoms, 24 k-points, bands at 15 k-points): 67 s on 16 vCPUs (AMD EPYC).", "Together these used 3.8 vCPU-hours."]}}